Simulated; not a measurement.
{"formula": "ScHfIn6", "space_group": "P4/mmm", "property": "plasma frequency and Fermi velocity", "method": {"name": "r²SCAN", "program": "The DFT code and BoltzTraP2 26.3.1", "known_error": "In our tests on 28 metals, its plasma frequencies missed the measured ones by 13% in the median and were mostly too high, most of all in the magnets Fe and FeSn, at 1.7 and 2.6 times the measured."}, "notes": ["BoltzTraP2 interpolated the bands from 4851 irreducible k-points. The sums over the Fermi surface are at 300 K, without spin–orbit coupling. The plasma frequency is Drude's, unscreened. All electrons are taken to have one mean free path λ, which isn't calculated. Correlations that make electrons heavier are left out."], "values": {"plasma_frequency_eV": 5.21, "rms_fermi_velocity_1e5_m_per_s": 8.24, "resistivity_times_mean_free_path_1e-16_ohm_m2": 16.4, "lowest_plasma_frequency_eV": 5.14, "highest_plasma_frequency_eV": 5.34, "resistivity_times_mean_free_path_along_best_axis_1e-16_ohm_m2": 15.8, "resistivity_times_mean_free_path_along_worst_axis_1e-16_ohm_m2": 16.7}, "structure": {"cell": {"a": 4.48, "c": 8.925}, "sites": [["Sc", "1a", 0, 0, 0], ["Hf", "1b", 0, 0, 0.5], ["In", "1c", 0.5, 0.5, 0], ["In", "1d", 0.5, 0.5, 0.5], ["In", "4i", 0, 0.5, 0.2508]], "relaxed_in": "r²SCAN", "starting_structure": "a calculated one from the Alexandria database"}, "ground_state": {"method": "r²SCAN", "program": "dft", "energy_above_hull_meV_per_atom": 44, "magnetic_order": "none"}, "notes_on_the_results": {"notes": ["The plasma frequency is 5.14 eV in the ab plane and 5.34 along c, with a root mean square of 5.21. On their own k-mesh, these sums have 0.34 states per eV and atom at the Fermi level.", "The resistivity times λ is 16.7 × 10⁻¹⁶ Ω m² in the ab plane and 15.8 along c, with a harmonic mean of 16.4."]}, "run_times": {"this_property": ["r²SCAN single point with band energies, 2 runs (8 atoms, 294 k-points): 12 s (bands at 56 k-points) and 18 s (bands at 126 k-points) on 4 vCPUs (AMD EPYC).", "r²SCAN single point with band energies, 10 runs (8 atoms, 294 k-points): from 12 s (bands at 320 k-points) to 39 s (bands at 2,425 k-points) on 16 vCPUs (AMD EPYC), summing to 3.5 min.", "BoltzTraP2, band interpolation and Boltzmann transport, 5 runs (8 atoms): from 9 s (5 bands, 56 irreducible k-points) to 26 s (6 bands, 1,800 irreducible k-points) on 4 vCPUs (AMD EPYC), summing to 71 s.", "BoltzTraP2, band interpolation and Boltzmann transport (8 atoms, 6 bands, 4,851 irreducible k-points): 2.4 min on 32 vCPUs (AMD EPYC).", "Together these used 2.3 vCPU-hours."]}}